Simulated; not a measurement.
{"formula": "AgNb4S8", "space_group": "R3m", "property": "relaxed structure and formation energy", "method": {"name": "r²SCAN+rVV10", "program": "dft", "known_error": "On layered crystals in our tests, it missed measured formation enthalpies by 0.08 eV per atom and volumes by 1.9% on average. Its competing phases and elements may have used one too. Put on one zero, their energies agreed within 0.13 meV per atom in nine of ten, but about one magnetic run in fifty ended in another state."}, "notes": ["The hull is built from a list of measured and predicted phases of these elements, in the same method. Most of those were relaxed by a learned potential and then loosely by DFT, which in a few left the potential's cell as it was.", "In our tests the cohesive energies of 22 transition metals missed by 0.4 eV per atom on average, and a compound carries its elements' errors in proportion.", "The states at the Fermi level are averaged over about 0.1 eV.", "A label such as Nb1 counts that element's sites, in the structure's order.", "The formation energy is relative to fcc Ag, bcc Nb and orthorhombic S₈.", "r²SCAN+rVV10 can give a metal moments that are too large, or that the real one lacks, and can choose the wrong order."], "caution": "Some of these results are doubtful; see the notes after them.", "structure": {"cell": {"a": 3.355, "c": 76.315}, "sites": [["Ag", "3a", 0, 0, 0], ["Nb", "3a", 0, 0, 0.0449], ["Nb", "3a", 0, 0, 0.1231], ["Nb", "3a", 0, 0, 0.5369], ["Nb", "3a", 0, 0, 0.6147], ["S", "3a", 0, 0, 0.1831], ["S", "3a", 0, 0, 0.2239], ["S", "3a", 0, 0, 0.4361], ["S", "3a", 0, 0, 0.4768], ["S", "3a", 0, 0, 0.6908], ["S", "3a", 0, 0, 0.7314], ["S", "3a", 0, 0, 0.9283], ["S", "3a", 0, 0, 0.9685]], "relaxed_in": "r²SCAN+rVV10", "before_relaxation": {"source": "a calculated one from the Materials Project", "space_group": "R3m", "cell": {"a": 3.384, "c": 81.585}, "sites": [["Ag", "3a", 0, 0, 0], ["Nb", "3a", 0, 0, 0.042], ["Nb", "3a", 0, 0, 0.1176], ["Nb", "3a", 0, 0, 0.5425], ["Nb", "3a", 0, 0, 0.618], ["S", "3a", 0, 0, 0.19], ["S", "3a", 0, 0, 0.2283], ["S", "3a", 0, 0, 0.4319], ["S", "3a", 0, 0, 0.47], ["S", "3a", 0, 0, 0.6893], ["S", "3a", 0, 0, 0.7272], ["S", "3a", 0, 0, 0.9329], ["S", "3a", 0, 0, 0.9705]]}}, "values": {"formation_energy_eV_per_atom": -1.139, "energy_above_hull_meV_per_atom": 8, "cohesive_energy_eV_per_atom": 5.36, "band_gap_eV": 0.0, "states_at_fermi_level_per_eV_per_atom": 0.43, "unenhanced_sommerfeld_coefficient_mJ_per_K2_per_mol_of_atoms": 1.0, "density_g_per_cm3": 4.93, "volume_Å3_per_atom": 19.07, "magnetic_order": "ferromagnetic", "kind_of_order_is_decided_in_this_method": false, "net_moment_μB_per_formula_unit": 1.87, "dimensions_of_bonding": 2, "is_polar": true, "nearest_neighbours_Å": {"Ag–S": 2.4, "Nb–S": 2.46}, "neighbours": {"Ag": "4 S (1 at 2.40 and 3 at 2.68 Å) [AgS₄, with angles of 78 and 134°]", "Nb1, Nb2, Nb3 and Nb4": "6 S at 2.46 to 2.50 Å and 6 Nb at 3.35 Å [NbS₆ trigonal prism]", "S1, S2, S3 and S4": "3 Nb at 2.48 to 2.49 Å", "S5": "3 Nb at 2.50 Å and 3 Ag at 2.68 Å", "S6 and S7": "3 Nb at 2.46 Å", "S8": "1 Ag at 2.40 Å and 3 Nb at 2.49 Å"}, "shortest_distances_of_other_pairs_Å": {"Ag–Ag": 3.35, "Ag–Nb": 3.43}, "lowest_mixture_of_other_formulas": [{"formula": "AgNb3S6", "space_group": "P6_3/mcm", "share_of_atoms": 0.769, "formation_energy_eV_per_atom": -1.124, "structure_is_by_analogy": true}, {"formula": "NbS2", "space_group": "P6_3/mmc", "share_of_atoms": 0.231, "formation_energy_eV_per_atom": -1.225, "structure_is_from": "the Materials Project"}], "energy_above_that_mixture_meV_per_atom": 8}, "notes_on_the_results": {"notes": ["DFT reaches this structure both by itself and after a learned potential has taken the relaxation's first steps. No distortion of lower symmetry was looked for, except any that an order of spins or orbitals brings, so the crystal may be unstable against one.", "The crystal's relaxation moved far from the starting structure.", "Through its 4 S, Ag shares a face with 1 Nb, and corners with 6 Ag (Ag–S–Ag 78°) and 9 Nb. Through its 6 S, Nb1 shares a face with 1 Ag, edges with 6 Nb, and corners with 6 Ag. Through their 6 S, Nb2 and Nb3 each share edges with 6 Nb. Through its 6 S, Nb4 shares edges with 6 Nb, and corners with 3 Ag.", "The strongest bonds, judged by their lengths, form layers, and the shortest contact between those is S–S at 3.47 Å.", "Another structure of this formula, one built by analogy with a form of AgTa₄S₈, in space group P-1, lies 8 meV per atom below the crystal. That structure has a formation energy of −1.147 eV per atom and 19.6 Å³ per atom, and is listed with 26 atoms in its primitive cell. On its own mesh of k-points, that structure's gap is zero in r²SCAN+rVV10.", "The magnetic order is undecided, since the lowest states are too close to rank with confidence."]}, "run_times": {"relaxation_and_ground_state": ["r²SCAN+rVV10 single point, 5 runs (13 atoms): from 15 s (49 k-points, spin-polarised) to 69 s (392 k-points, spin-polarised, light settings) on 4 vCPUs, summing to 2.5 min.", "r²SCAN+rVV10 single point, 15 runs (spin-polarised, light settings): from 12 s (13 atoms, 100 k-points) to 71 s (26 atoms, 200 k-points) on 16 vCPUs, summing to 8.2 min.", "r²SCAN+rVV10 single point (26 atoms, 196 k-points, spin-polarised, light settings): 5 s on one H100 GPU.", "r²SCAN+rVV10 relaxation, 3 runs (13 atoms, spin-polarised): from 5 s (484 k-points, 4 steps) to 5 s (169 k-points, 7 steps) on one H100 GPU, summing to 14 s.", "r²SCAN+rVV10 relaxation, 2 runs (13 atoms, 64 k-points, spin-polarised): 48 s (2 steps) and 69 s (6 steps) on 4 vCPUs.", "r²SCAN+rVV10 relaxation, 2 runs (spin-polarised, 4 steps): 41 s (13 atoms, 512 k-points) and 87 s (26 atoms, 256 k-points) on 16 vCPUs (AMD EPYC).", "r²SCAN+rVV10 single point, 2 runs (52 atoms, 400 k-points, spin-polarised, light settings): 65 min to 4.8 h each on 32 vCPUs.", "r²SCAN+rVV10 single point with band energies (13 atoms, 512 k-points, bands at 114 k-points, spin-polarised): 2.8 min on 4 vCPUs (Intel Xeon 6975P-C).", "Together these used 192 vCPU-hours and 19 s of an H100."]}}